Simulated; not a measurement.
{"compound": "Mo(iPr-amd)(C3H7N)Cl3", "formula": "C11H24Cl3MoN3", "g_per_mol": 400.6, "ligands_with_charges_guessed_from_their_bond_lengths": {"iPr-amd": "CC(C)N=C(C)[N-]C(C)C, bound by 2 N in the start", "C3H7N": "CC(C)[N-2], bound by 1 N in the start", "Cl": "[Cl-], bound by 1 Cl in the start"}, "crystal": "This packing is hypothetical. The start is the measured structure of W(iPr-amd)(C3H7N)Cl3 (at 173 K, Wilder et al., 2006, doi:10.1021/ic051497m; COD 4340269), with its W replaced by Mo. A real crystal of the compound, if there is one, may pack or join in another way, which would probably make it less volatile. Some of its sites were disordered, and only one of each was kept. As it's used here, it's in P2_1/c and is made of molecules, with 8 C11H24Cl3MoN3 in a primitive cell.", "method": "Plane-wave PAW DFT in VASP 6.6.1, at 520 eV, without spin–orbit coupling. rev-vdW-DF2 relaxed the crystal, with its cell and in its starting symmetry unless a mode at Γ proved clearly unstable, and the free molecule. r²SCAN-D4, r²SCAN+rVV10 and, in all but the dearest crystals, PBE0-D4 are single points on those structures. The compound is taken to stay this crystal and to evaporate whole: melting, other crystal forms, the loss of a ligand and decomposition weren't calculated, so a value doesn't show that it can be sublimed. Each molecule is in a cube that keeps it over 9 Å from its images, with a dipole correction. The crystal's k-mesh is 2×1×1 for its energies, in a primitive cell of 13.6×16.5×17.0 Å, and repeats over at least 10.5 Å for its relaxation. PBE0's exact exchange is cut off at 7 Å in both phases. No larger or smaller molecule was tried in the vapour. Its vibrations weren't calculated, so it has no vapour pressure, and the crystal's stability is untested.", "known_errors": ["In a check against measurements, rev-vdW-DF2 met our marks for enthalpies and temperatures, but missed our mark for changes between like compounds. They're mostly halides, carbonyls, cyclopentadienyls and β-diketonates, with no amide or alkoxide. Some vibrations, single points and gases' shapes were redone after its first scores.", "On 69 measured crystals the enthalpy's mean error was 13% in rev-vdW-DF2, 13% in r²SCAN-D4, 19% in r²SCAN+rVV10 and 11% in PBE0-D4, with biases of +8%, +3%, +17% and +3%. Part of that is the measurements', as two of one compound differ by 13% on average, in the 39 that have several. In rev-vdW-DF2 the change between 92 like pairs was off by 14 kJ/mol (81% of its mean size), with the right sign in 40 of the 53 changes of 10 kJ/mol or more.", "On 29, the kelvins at which a measured pressure is reached were off by 8%, 12%, 8% and 12%, in that order of methods, and the pressures by a mean 1.0, 1.6, 1.0 and 1.7 powers of ten. For the 16 metal-organics, hypothetical packings included, log10 of the calculated pressure over the measured one averaged +1.2, +1.9, +0.1 and +2.4, and 9 M(acac)3's entropies of sublimation were 12 to 20% too high, which r²SCAN+rVV10's high enthalpies offset.", "Hypothetical packings were off by 24% in 25 enthalpies and 15% in 6 temperatures, in rev-vdW-DF2. The worst temperature, ZrBr4's, was off by -44%.", "A second DFT program, our DFT code, repeated 44 early crystals' static energies on the same structures. It differed by a mean 1.5% in r²SCAN+rVV10, but was always lower in rev-vdW-DF2: by 4 to 7% for compounds with carbon, and by up to 18% for halides.", "In small crystals, 680 eV (six tested) or finer grids (five) moved the static energies by 0.6% at most. Another 3 Å on the least vacuum and the mesh's least repeat (eleven) moved them by up to 0.3%, or 2% in SbI3. A larger cell for the vibrations moved six crystals' entropies by up to 1.6%, and their lowest optical modes by up to 7%, but in 39 whose first cell had forces of over 0.04 eV/Å it moved the entropy by up to 6%, and in 17 of those a low mode by 10 to 58%. ", "For a random 30 early molecules of over 35 atoms, a longer search of the gas's shapes, from another seed, gained at most 0.6 kJ/mol (0.3% of the static energy). "], "spin": {"net_unpaired_electrons": "0", "about": "The lowest that was found in r²SCAN, for the molecule in its starting shape. It's held in both phases, with the crystal's molecules parallel.", "others_in_kJ_per_mol_above_it": {"2": 148}}, "sublimation": [{"change": "Mo(iPr-amd)(C3H7N)Cl3, crystal → Mo(iPr-amd)(C3H7N)Cl3, gas", "static_energy_kJ_per_mol": {"rev-vdW-DF2": 132.5, "r²SCAN-D4": 119.6, "r²SCAN+rVV10": 135.6, "PBE0-D4": 118.4, "range": "17.2 kJ/mol, 14% of their mean size"}, "enthalpy_at_298_K_kJ_per_mol_guessed_as_2RT_less": {"rev-vdW-DF2": 127.5, "r²SCAN-D4": 114.6, "r²SCAN+rVV10": 130.6, "PBE0-D4": 113.4, "range": "17.2 kJ/mol, 14% of their mean size"}}], "parts_of_the_first_static_energy_kJ_per_mol": {"parting_the_rigid_molecules_in_rev-vdW-DF2": 139.6, "their_relaxing_in_the_gas_in_rev-vdW-DF2": -7.2, "the_D4_term_of_r²SCAN-D4": 66.0, "the_D4_term_of_PBE0-D4": 106.7}, "in_rev-vdW-DF2": {"mean_bonds_Å": {"relaxed_crystal": {"Mo–Cl": 2.389, "Mo–N": 2.01}, "gas": {"Mo–Cl": 2.364, "Mo–N": 2.023}}, "crystal": {"density_g_per_cm3": 1.522, "short_contacts_between_molecules_Å": {"Cl···H": 2.54, "C···H": 2.57, "H···H": 2.17}, "space_group": "P2_1/c", "hall_symbol": "-P 2ybc", "cell_Å_and_degrees": [16.53, 13.627, 16.96, 90.0, 113.751, 90.0], "fractional_sites": "Mo 0.9579 0.3068 0.8743; Mo 0.4319 0.2627 0.3768; Cl 0.0745 0.4170 0.8872; Cl 0.8694 0.1727 0.8859; Cl 0.0008 0.3280 0.0248; Cl 0.3269 0.3822 0.3825; Cl 0.3750 0.2919 0.2260; Cl 0.5089 0.1253 0.3526; N 0.8701 0.3858 0.8298; N 0.9646 0.2429 0.7715; N 0.0643 0.1866 0.8929; N 0.5191 0.3432 0.4154; N 0.3222 0.1505 0.3644; N 0.4320 0.1988 0.4822; C 0.7092 0.3862 0.7643; C 0.7978 0.5081 0.8808; C 0.8968 0.3515 0.6452; C 0.8301 0.1849 0.6517; C 0.1006 0.0661 0.0073; C 0.2060 0.2045 0.0144; C 0.0612 0.1050 0.7587; C 0.7939 0.4476 0.8031; C 0.9148 0.2461 0.6778; C 0.1369 0.1321 0.9563; C 0.0331 0.1758 0.8099; C 0.5811 0.4604 0.3502; C 0.6756 0.3822 0.4941; C 0.2749 0.0384 0.2429; C 0.1749 0.1737 0.2529; C 0.4933 0.3108 0.6057; C 0.5779 0.1590 0.5946; C 0.3343 0.0661 0.5010; C 0.5835 0.4196 0.4354; C 0.2459 0.0988 0.3030; C 0.4872 0.2047 0.5748; C 0.3594 0.1362 0.4471; H 0.7070 0.3439 0.7082; H 0.6521 0.4362 0.7433; H 0.7046 0.3349 0.8125; H 0.8604 0.5485 0.9104; H 0.7427 0.5607 0.8586; H 0.7917 0.4593 0.9299; H 0.9581 0.3951 0.6704; H 0.8481 0.3871 0.6651; H 0.8710 0.3515 0.5744; H 0.8454 0.1085 0.6742; H 0.7955 0.1843 0.5809; H 0.7861 0.2156 0.6798; H 0.0513 0.0145 0.9645; H 0.0686 0.1108 0.0409; H 0.1544 0.0234 0.0553; H 0.2319 0.2495 0.9759; H 0.2615 0.1642 0.0631; H 0.1770 0.2533 0.0478; H 0.1165 0.0604 0.8014; H 0.0818 0.1435 0.7127; H 0.0063 0.0557 0.7206; H 0.7964 0.4981 0.7528; H 0.9566 0.2123 0.6485; H 0.1689 0.0857 0.9235; H 0.5146 0.4857 0.3078; H 0.6020 0.4034 0.3163; H 0.6270 0.5227 0.3637; H 0.7227 0.4436 0.5085; H 0.6970 0.3237 0.4620; H 0.6768 0.3542 0.5554; H 0.3296 0.9890 0.2797; H 0.2975 0.0878 0.2047; H 0.2191 0.9941 0.1994; H 0.1542 0.2146 0.2974; H 0.1168 0.1355 0.2055; H 0.2003 0.2255 0.2185; H 0.4268 0.3426 0.5852; H 0.5320 0.3562 0.5796; H 0.5250 0.3129 0.6766; H 0.5719 0.0804 0.5779; H 0.6197 0.1664 0.6639; H 0.6109 0.1960 0.5578; H 0.2754 0.0238 0.4618; H 0.3200 0.1062 0.5503; H 0.3890 0.0148 0.5352; H 0.5634 0.4777 0.4699; H 0.2184 0.0492 0.3375; H 0.4542 0.1619 0.6085"}, "gas": {"Mo(iPr-amd)(C3H7N)Cl3": {"search": "The learned potential OrbMol-v2 relaxed 32 shaken starts, with any groups turned, and no other isomer tried. DFT relaxed the shape that it has in the crystal's start, and the potential's lowest. The second ended lower, by 1.9 kJ/mol.", "ligand_atoms_at_bonding_distance": "Mo has 3 Cl and 3 N", "dipole_D": 5.97, "structure_Å": "Mo 0.277 -0.237 0.165; Cl 1.508 0.066 -1.842; Cl -1.358 -0.742 1.810; Cl 0.784 -2.523 0.057; N 1.450 0.429 1.233; N -0.784 1.416 -0.302; N -1.536 -0.384 -1.290; C 2.274 0.254 3.493; C 3.831 0.693 1.509; C 0.630 3.424 -0.389; C -0.917 2.988 1.583; C -2.915 -2.383 -1.181; C -1.374 -1.948 -3.145; C -2.788 1.742 -1.803; C 2.445 0.930 2.125; C -0.701 2.827 0.076; C -2.298 -1.320 -2.096; C -1.731 0.896 -1.160; H 1.262 0.419 3.889; H 3.008 0.667 4.202; H 2.437 -0.829 3.400; H 3.907 1.165 0.519; H 4.604 1.117 2.168; H 4.012 -0.385 1.394; H 0.762 3.304 -1.474; H 1.474 2.921 0.106; H 0.667 4.496 -0.142; H -0.899 4.055 1.853; H -0.127 2.469 2.145; H -1.881 2.559 1.893; H -3.586 -1.924 -0.439; H -2.126 -2.924 -0.638; H -3.490 -3.104 -1.783; H -1.940 -2.667 -3.757; H -0.544 -2.478 -2.654; H -0.944 -1.180 -3.804; H -3.438 1.140 -2.446; H -2.330 2.534 -2.415; H -3.411 2.229 -1.037; H 2.279 2.021 2.236; H -1.514 3.362 -0.444; H -3.115 -0.790 -2.620"}}}, "run_times": ["r²SCAN single point on a molecule, to choose its spin, in VASP, 2 runs (42 atoms): 77 to 158 s each on 16 vCPUs (AMD EPYC).", "rev-vdW-DF2 relaxation of a crystal and its cell in VASP (336 atoms): 6,267 s on 32 vCPUs (Intel Xeon).", "single points on a crystal, up to r²SCAN+rVV10, in VASP (336 atoms): 2,764 s on 32 vCPUs (AMD EPYC).", "single points on a crystal, up to PBE0, in VASP (336 atoms): 17,017 s on 32 vCPUs (AMD EPYC).", "rev-vdW-DF2 single point on a molecule in its crystal's shape, in VASP, 2 runs (42 atoms): 136 to 174 s each on 16 vCPUs (AMD EPYC).", "a search of a molecule's shapes, with the learned potential OrbMol-v2 (42 atoms): 96 s on 8 vCPUs (Intel Xeon).", "rev-vdW-DF2 relaxation of a molecule in VASP, 2 runs (42 atoms): 1,281 to 1,308 s each on 16 vCPUs (AMD EPYC).", "single points on a molecule, up to r²SCAN+rVV10, in VASP (42 atoms): 463 s on 16 vCPUs (AMD EPYC).", "single points on a molecule, up to PBE0, in VASP (42 atoms): 222 s on 16 vCPUs (AMD EPYC)."]}